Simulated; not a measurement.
{"formula": "NbFeB", "space_group": "Pnma", "property": "Bader charges", "method": {"name": "r²SCAN, with Bader's analysis of the density", "program": "our DFT code", "known_error": "In our tests on over 100 crystals, our DFT code's and VASP's mean charges of an element differed by 0.01 e in the median, and by about 0.3 e at most, in perchlorates, where our DFT code's match a calculation with all the electrons."}, "notes": ["A Bader charge is not an oxidation state: in a salt it's usually smaller, and in an alloy it also counts how the atoms share the space.", "Our own script averages the atoms' charges, and gives any maximum of the density on a bond between two like atoms of a non-metal or metalloid to those atoms.", "Electrons between the atoms, as in an electride, count as an atom's unless the density has a maximum there.", "The remaining notes are on the crystal's structure and ground state.", "r²SCAN puts the magnetic metals Cr, Fe and Co too low in energy beside many of their compounds, so one that has been made can seem unstable, most of all where that element is among its competing phases.", "r²SCAN can give a metal moments that are too large, or that the real one lacks, and can choose the wrong order."], "values": {"mean_charges_e": {"Nb": 1.24, "Fe": 0.0, "B": -1.24}, "mean_basin_volumes_Å3": {"Nb": 12.5, "Fe": 10.8, "B": 10.5}}, "structure": {"cell": {"a": 5.954, "b": 3.215, "c": 7.062}, "sites": [["Nb", "4c", 0.0353, 0.25, 0.174], ["Fe", "4c", 0.137, 0.25, 0.5566], ["B", "4c", 0.2623, 0.25, 0.8696]], "relaxed_in": "r²SCAN", "starting_structure": "a calculated one from the Open Quantum Materials Database"}, "ground_state": {"method": "r²SCAN", "program": "our DFT code", "energy_above_hull_meV_per_atom": 55, "magnetic_order": "ferromagnetic"}, "run_times": {"this_property": ["Our DFT code, r²SCAN single point with Bader charges (12 atoms, 660 k-points, spin-polarised): 36 s on 16 vCPUs (Intel Xeon)."]}}